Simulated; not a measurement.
{"formula": "Sr4AgAu", "space_group": "P4/mmm", "property": "electric field gradients and quadrupole couplings", "method": {"name": "r²SCAN", "program": "dft", "known_error": "These runs use the DFT code's usual PAW data, as the ground state did."}, "notes": ["The gradients are for atoms at rest. Vzz is the tensor's principal value of largest size. A coupling is the size of eQVzz/h, for the isotope's tabulated quadrupole moment Q (Stone, IAEA, INDC(NDS)-0833, 2021).", "Spin–orbit coupling is left out, which can move the gradients at and beside Au. In our tests it moved some heavy elements' by next to nothing, and Bi's in Bi₂Se₃ by over half.", "The gradients are those of the magnetic state, whose order, uneven filling of the orbitals or slight distortion can give a site a gradient or an asymmetry that the structure's symmetry forbids. Where it makes a site's atoms differ, the largest is given. An NQR line leaves out the hyperfine field of that order, which would split it."], "caution": "Some of these results are doubtful; see the notes after them.", "structure": {"cell": {"a": 5.463, "c": 7.704}, "sites": [["Sr", "4i", 0, 0.5, 0.2565], ["Ag", "1a", 0, 0, 0], ["Au", "1d", 0.5, 0.5, 0.5]], "relaxed_in": "r²SCAN", "starting_structure": "a calculated one from the Alexandria database"}, "values": {"sites": {"Sr": {"Vzz_1e21_V_per_m2": -0.98, "asymmetry": 0.5, "isotope": "87Sr", "quadrupole_coupling_size_MHz": 7.25, "highest_NQR_line_MHz": 1.18}, "Ag": {"Vzz_1e21_V_per_m2": null}, "Au": {"Vzz_1e21_V_per_m2": 4.12, "asymmetry": 0.0, "Vzz_axis": "along c", "isotope": "197Au", "quadrupole_coupling_size_MHz": 54.5, "highest_NQR_line_MHz": 27.3}}}, "ground_state": {"method": "r²SCAN", "program": "dft", "energy_above_hull_meV_per_atom": 84, "magnetic_order": "ferromagnetic", "kind_of_order_is_decided_in_this_method": false}, "notes_on_the_results": {"notes": ["In 10²¹ V/m², Vzz comes out as −0.12 (asymmetry 0.00) at Ag. That isn't given as a value, since it changes much with the k-points.", "By Löwdin's projections in the DFT code, Au's d orbitals hold 9.68 electrons, and dxy + dx²−y² − (dxz + dyz)/2 − dz² is −0.01, with z along the axis of Vzz. These counts move charge from anions to cations, so they compare only between sites with like neighbours, and to about 0.03 electron. A positive imbalance makes Vzz more positive, but uneven p orbitals, which aren't counted, often outweigh it.", "The gradient at Au is less sure than the known error says. Those of linear gold(I) were 11 to 38% too small, and those of square-planar gold(III) up to 1.9 mm/s off, most of all where the measured one is near zero.", "At Sr, a coarser mesh of k-points may change the gradient by up to a quarter, or by 0.04 × 10²¹ V/m² where it is small.", "The remaining notes are on the crystal's structure and ground state.", "The magnetic order is undecided, since no order with opposed spins was tried. DFT often gives a metal weak moments that the real one lacks, so this one's may not be real."]}, "run_times": {"this_property": ["r²SCAN single point with electric field gradients (6 atoms, 1,694 k-points, spin-polarised): 2.8 min on 4 vCPUs (Intel Xeon).", "r²SCAN single point with electric field gradients on a coarser k-mesh as a check (6 atoms, 810 k-points, spin-polarised): 3.9 min on 4 vCPUs (Intel Xeon).", "r²SCAN single point, 2 runs (6 atoms, 392 k-points, spin-polarised): 2.1 to 7.9 min each on 4 vCPUs (Intel Xeon).", "Together these used 67 vCPU-minutes."]}}